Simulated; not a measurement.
{"formula": "SbAs2P", "space_group": "Pm", "property": "one free layer's structure and bands, and the energy to peel it off the crystal", "method": {"name": "r²SCAN+rVV10, with HSE06 for the gap that is marked so", "program": "dft", "known_error": "In our tests its exfoliation energies lay within the wide scatter of measurements for three crystals and 35% under the one measurement for a fourth, the gaps of 11 monolayers were on average a fifth narrower than tunnelling spectra give on a substrate (which itself narrows them), and the ionisation energies of three dichalcogenides were within 0.15 eV of the usual values on a substrate, so that with the narrow gaps their affinities came out 0.4 to 0.6 eV too large, while wide-gap BN's ionisation energy was 1.5 eV too small. Those tests were all without HSE06."}, "notes": ["Energies are for each Å² that the layer has in the crystal.", "A layer's two faces differ, and the crystal's layers all point one way, so the free layer's energy includes that of the field across it, which the crystal lacks.", "X lies along the layer's a, and Y along its b.", "The layer is polar, so its ionisation energies and affinities are for its lower face and then its upper one, by the heights in its structure.", "The layer's other figures leave out spin–orbit coupling.", "The layer was relaxed with about 14 Å of vacuum between its images, keeping its symmetry, and wasn't tested for distortions or unstable vibrations. Its cell is converged to about 0.3% by its stress, with any steps made between relaxations in fixed cells.", "The space group and the ground state are the bulk crystal's, as are the sizes of the errors in the later notes, though their warnings about the method hold for the layer too."], "caution": "Some of these results are doubtful; see the notes after them.", "structure": {"free_layer": {"layer_group_in_its_standard_setting": "pm11", "cell": {"a": 3.615, "b": 5.959, "gamma": 90.0}, "columns": ["element", "x", "y", "height_Å"], "atoms": [["Sb", 0.0, 0.0374, -0.932], ["As", 0.0, 0.4914, -0.707], ["As", 0.5, 0.5587, 0.932], ["P", 0.5, 0.9657, 0.802]], "relaxed_in": "r²SCAN+rVV10"}, "bulk_crystal": {"cell": {"a": 4.388, "b": 3.755, "c": 6.007, "beta": 105.59}, "sites": [["Sb", "1a", 0, 0, 0], ["As", "1a", 0.0346, 0, 0.5583], ["As", "1b", 0.4121, 0.5, 0.5507], ["P", "1b", 0.403, 0.5, 0.1535]], "relaxed_in": "r²SCAN+rVV10", "starting_structure": "a calculated one from the Alexandria database"}}, "values": {"exfoliation_energy_meV_per_Å2": 29.0, "exfoliation_energy_meV_per_atom": 163, "layer_band_gap_eV": 0.92, "layer_gap_is_direct": false, "layer_least_direct_gap_eV": 1.05, "layer_valence_top_at": "Γ", "layer_conduction_bottom_at": "a point 0.7 of the way from Γ to X", "layer_band_gap_hse06_eV": 1.34, "layer_band_gap_with_spin_orbit_eV": 0.86, "layer_ionisation_energy_eV": [4.8, 5.28], "layer_electron_affinity_eV": [3.88, 4.36], "layer_step_in_vacuum_level_eV": 0.47, "layer_magnetic_order": "none", "layer_thickness_between_outermost_nuclei_Å": 1.86, "layer_strain_when_freed_percent": {"least": -3.7, "greatest": -0.8}, "layer_spacing_in_the_crystal_Å": 4.23, "shortest_contact_between_layers_Å": 3.31}, "ground_state": {"method": "r²SCAN+rVV10", "program": "dft", "energy_above_hull_meV_per_atom": 88, "magnetic_order": "none"}, "notes_on_the_results": {"notes": ["Where the edges lie is less sure than the gap, since other valleys may come close.", "In HSE06, by the DFT code, at the same positions and without spin–orbit coupling or a dipole correction, the layer's gap is 1.34 eV, indirect by 0.10 eV. The crystal's gap in HSE06 is zero.", "In the DFT code's r²SCAN+rVV10, with no dipole correction, the layer's gap is 0.86 eV with spin–orbit coupling and 0.92 eV without.", "The shortest contact between the crystal's layers is As–As, which may be partly a chemical bond, unlike those in the van der Waals crystals of our tests."]}, "run_times": {"this_property": ["r²SCAN+rVV10 single point, 6 runs (4 atoms, 2,160 k-points): 8 to 23 s each on 16 vCPUs, summing to 81 s.", "r²SCAN+rVV10 single point, 3 runs (4 atoms, cell with vacuum): from 9 s (54 k-points) to 15 s (135 k-points) on 4 vCPUs, summing to 33 s.", "r²SCAN+rVV10 relaxation in a fixed cell, 6 runs (4 atoms, 135 k-points, cell with vacuum): from 8 s (7 steps) to 12 s (6 steps) on 16 vCPUs, summing to 61 s.", "r²SCAN+rVV10 single point with band energies, 2 runs (4 atoms, 54 k-points, bands at 115 k-points, cell with vacuum): 6 to 9 s each on 16 vCPUs (AMD EPYC).", "r²SCAN+rVV10 single point with band energies, 2 runs (4 atoms, 54 k-points, bands at 19 k-points, cell with vacuum): 12 s each on 4 vCPUs.", "HSE06 single point with band energies (4 atoms, 70 k-points, bands at 7 k-points): 17 s on 32 vCPUs (AMD EPYC).", "HSE06 single point with band energies (4 atoms, 180 k-points, bands at 11 k-points): 16 s on 16 vCPUs (AMD EPYC).", "r²SCAN+rVV10+SOC single point with band energies (4 atoms, 48 k-points, bands at 12 k-points, cell with vacuum): 9 s on 16 vCPUs (Intel Xeon).", "Together these used 61 vCPU-minutes."]}}